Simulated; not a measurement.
{"formula": "SrPd4In6", "space_group": "I-42m", "property": "optical response and colour of a metal", "method": {"name": "r²SCAN", "program": "dft", "known_error": "In our tests on 21 metals, its reflectance near 633 nm missed the measured one by 4 percentage points in the median, but by 19 to 28 in copper, TiN and AuAl₂, and in an earlier test by 38 in VN."}, "notes": ["The spectrum is that of independent particles, without local fields or spin–orbit coupling. The free electrons' damping isn't calculated, but taken as 0.1 eV. The transitions between bands are smeared by 0.1 eV, and their lifetimes, which would smooth peaks and dips, are left out.", "A reflectance is a flat surface's at normal incidence, and the colour is that of its mirror reflection in daylight. They and ε are means over polarisations. The film is free-standing and has that mean ε, and the sunlight is AM1.5G. The sphere is far smaller than the wavelength, and a value for a range is a mean over photon energy. The dip is the lowest clear local minimum from 390 to 750 nm, and its place is only rough.", "The lowest plasmon is taken as the first energy at which ε₁ rises through zero with an ε₂ under 2, or under 5 if that zero is sharp. The strongest peak of energy loss can lie far higher. Over 8 eV ε₁ often grazes zero, so the plasmon can be many eV wide, and another zero could have counted. Its energy hasn't been tested against measurement."], "structure": {"cell": {"a": 7.038, "c": 9.997}, "sites": [["Sr", "2a", 0, 0, 0], ["Pd", "8i", 0.1729, 0.1729, 0.4228], ["In", "4c", 0, 0.5, 0], ["In", "8i", 0.177, 0.177, 0.7033]], "relaxed_in": "r²SCAN", "starting_structure": "a calculated one from the Alexandria database"}, "values": {"unscreened_plasma_energy_of_free_electrons_eV": 3.53, "least_unscreened_plasma_energy_over_polarisations_eV": 3.37, "polarisation_of_plasmon_and_onset": "none, as they are those of the mean ε", "lowest_plasmon_eV": 11.14, "interband_onset_eV": null, "reflectance_percent": {"450 nm": 58, "550 nm": 61, "633 nm": 56, "650 nm": 55}, "permittivity_at_633_nm": {"ε1": 0.47, "ε2": 23}, "dip_in_reflectance": {"wavelength_nm": 700, "reflectance_percent": 55}, "interband_ε2": {"0.5 eV": 52, "0.75 eV": 29, "1 eV": 19, "1.25 eV": 32, "1.5 eV": 28, "2 eV": 23, "3 eV": 11, "5 eV": 4.9}, "colour_CIELAB": {"L*": 82, "a*": -3, "b*": 1, "C*": 3}, "sunlight_absorbed_by_an_opaque_piece_percent": 41, "daylight_through_a_10_nm_film_percent": 20, "width_of_hyperbolic_range_eV": 0.0, "absorption_of_a_small_sphere_in_water_um2_per_um3": {"400 to 700 nm": 16, "700 to 1350 nm": 5.2}, "mean_interband_ε2_from_800_to_2500_nm": 30}, "ground_state": {"method": "r²SCAN", "program": "dft", "energy_above_hull_meV_per_atom": 33, "magnetic_order": "none"}, "notes_on_the_results": {"notes": ["The free electrons' plasma energy is 3.53 eV (3.6 across c and 3.4 along c). The mean ε₁ first rises through zero at 0.95 eV, but with an ε₂ of 20 that is too damped to count as a plasmon. The lowest zero that is sharp, or has little loss, is the plasmon at 11.14 eV.", "Up to 8 eV, the mean ε₂ of the transitions between bands has a local peak of 37 at 1.4 eV. It is already over 1 at 0.3 eV, the lowest energy that is looked at, so no onset is given. A clear window, in which it stays under 1 just above the plasmon, is looked for only where the plasmon lies under 5 eV.", "At 633 nm, by axis, ε is −2.1 + 23i across c and 5.7 + 23i along c. Depending on the polarisation, it reflects 57% across c and 53% along c, a contrast of 5 points by the unrounded values.", "The absorption of a small sphere of it in water has no strong, clear peak between 0.5 and 5 eV, but rises to 98 μm² per μm³ by 5 eV. The sphere's plasmon needs ε₁ near −3.5 and a small ε₂.", "From 1.37 eV to 2.16 eV, ε₁ is negative for one polarisation and positive for another. But to count as hyperbolic it has to be larger in size than ε₂ in both, and no such range is 0.05 eV wide. Within that stretch it comes nearest at 1.64 eV, where ε is −5.9 + 23i across c and 5.0 + 19i along c."]}, "run_times": {"this_property": ["r²SCAN single point with independent-particle optics (11 atoms, 6×6×6 k-mesh, 178 bands, k·p interpolation between the k-points): 2.1 min on 4 vCPUs (AMD EPYC)."]}}